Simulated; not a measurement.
{"series": "Crystals in Pnma with 4 Ni and 4 X in the primitive cell: Hall coefficients", "what_changes": "the element X, and at times its site or the structure's type", "about": "These values are gathered from the members' own records, and the series may have further members that aren't given here. A pair of members is compared in the methods that have both. The methods disagree on it if two put it in opposite orders, each by more than any stated margin, and it's otherwise too close to tell if one is within that margin. Signs are counted likewise. A percentage is null where the mean size is within the margin. Agreement between methods doesn't show that they're right.", "quantities": [{"quantity": "the mean weak-field Hall coefficient at 295 K, for equal mean free paths, in 1e-10 m³/C", "methods_and_checks": ["Plane-wave PAW DFT, on perfect crystals at zero pressure, some of which may really be disordered, or stable only at another pressure or temperature. The main method is r²SCAN. Every method takes the main one's 0 K lattice. The transport is semiclassical, and the scattering isn't calculated: all states are assumed to have equal paths. The mean is a third of the Hall tensor's trace, and is negative for electrons. Our Hall coefficients missed their lab check, which was fixed beforehand for equal paths. In 15 nonmagnetic compounds at room temperature, two of them silicides and none an aluminide, the main method's differed from the measured ones by a median 59%, with one sign wrong, and 5 of 14 elements' signs were wrong too. For equal times the compounds' differed by 57%, with no sign wrong. With the phonons' own scattering they differed by 39%, with no sign wrong, in the 14 that gave a value. Most of the measurements are of films or were read off figures, and three doubtful ones were left out. Other studies of three of our worst misses, which we looked for only afterwards, differ from those used by up to tenfold and lie nearer to ours, so these figures may overstate our errors up to twofold."], "members": [{"member": "NiSi (Pnma)", "r²SCAN": -0.874, "PBEsol": -0.881, "LAK": -0.88, "HSE06": -0.931}, {"member": "YNi (Pnma)", "note": "In HSE06 the program warned of a possible lower state, with a gap or unpaired spins, though true metals can get that warning too. None was searched for. For a field along at least one axis, the Hall coefficient's sign depends on the scattering. In r²SCAN its bands' parts of the mean Hall coefficient for equal paths nearly cancel, so unequal scattering could change even its sign. In r²SCAN its ρλ differs 2.1-fold between directions, so a polycrystal's Hall coefficient can lie far from this mean.", "r²SCAN": 0.123, "PBEsol": 0.022, "LAK": 0.135, "HSE06": 0.153, "r²SCAN with spin–orbit coupling": 0.118}, {"member": "LuNi (Pnma)", "note": "In HSE06 the program warned of a possible lower state, with a gap or unpaired spins, though true metals can get that warning too. None was searched for. For a field along at least one axis, the Hall coefficient's sign depends on the scattering. In r²SCAN its bands' parts of the mean Hall coefficient for equal paths nearly cancel, so unequal scattering could change even its sign. In r²SCAN its ρλ differs 2.4-fold between directions, so a polycrystal's Hall coefficient can lie far from this mean.", "r²SCAN": 0.49, "PBEsol": 0.444, "LAK": 0.595, "HSE06": 0.519, "r²SCAN with spin–orbit coupling": 0.227}], "agreement": {"margin": 0.05, "all methods": {"on_each_member's_sign": {"agree": 2, "disagree": 0, "too_close_to_tell": 1}, "on_each_pair's_order": {"agree": 3, "disagree": 0}}, "PBEsol against r²SCAN": {"on_each_member's_sign": {"agree": 2, "disagree": 0, "too_close_to_tell": 1}, "on_each_pair's_order": {"agree": 3, "disagree": 0}, "mean_difference": -0.0513, "mean_absolute_difference_as_percent_of_the_mean_size": 10.4, "mean_absolute_difference_in_changes_between_members_as_percent_of_their_mean_size": 6.9}, "LAK against r²SCAN": {"on_each_member's_sign": {"agree": 3, "disagree": 0}, "on_each_pair's_order": {"agree": 3, "disagree": 0}, "mean_difference": 0.037, "mean_absolute_difference_as_percent_of_the_mean_size": 8.3, "mean_absolute_difference_in_changes_between_members_as_percent_of_their_mean_size": 8.1}, "HSE06 against r²SCAN": {"on_each_member's_sign": {"agree": 3, "disagree": 0}, "on_each_pair's_order": {"agree": 3, "disagree": 0}, "mean_difference": 0.000667, "mean_absolute_difference_as_percent_of_the_mean_size": 7.8, "mean_absolute_difference_in_changes_between_members_as_percent_of_their_mean_size": 6.4}, "r²SCAN with spin–orbit coupling against r²SCAN": {"on_each_member's_sign": {"agree": 2, "disagree": 0}, "on_each_pair's_order": {"agree": 1, "disagree": 0}, "mean_difference": -0.134, "mean_absolute_difference_as_percent_of_the_mean_size": 43.7, "mean_absolute_difference_in_changes_between_members_as_percent_of_their_mean_size": 70.3}}}, {"quantity": "the mean weak-field Hall coefficient at 295 K, for equal relaxation times, in 1e-10 m³/C", "methods_and_checks": ["Plane-wave PAW DFT, on perfect crystals at zero pressure, some of which may really be disordered, or stable only at another pressure or temperature. The main method is r²SCAN. Every method takes the main one's 0 K lattice. The transport is semiclassical, and the scattering isn't calculated: all states are assumed to have equal times. The mean is a third of the Hall tensor's trace, and is negative for electrons. Our Hall coefficients missed their lab check, which was fixed beforehand for equal paths. In 15 nonmagnetic compounds at room temperature, two of them silicides and none an aluminide, the main method's differed from the measured ones by a median 59%, with one sign wrong, and 5 of 14 elements' signs were wrong too. For equal times the compounds' differed by 57%, with no sign wrong. With the phonons' own scattering they differed by 39%, with no sign wrong, in the 14 that gave a value. Most of the measurements are of films or were read off figures, and three doubtful ones were left out. Other studies of three of our worst misses, which we looked for only afterwards, differ from those used by up to tenfold and lie nearer to ours, so these figures may overstate our errors up to twofold."], "members": [{"member": "NiSi (Pnma)", "r²SCAN": -0.24, "PBEsol": -0.279, "LAK": -0.213, "HSE06": -0.488}, {"member": "YNi (Pnma)", "note": "In HSE06 the program warned of a possible lower state, with a gap or unpaired spins, though true metals can get that warning too. None was searched for. For a field along at least one axis, the Hall coefficient's sign depends on the scattering. In r²SCAN its bands' parts of the mean Hall coefficient for equal paths nearly cancel, so unequal scattering could change even its sign. In r²SCAN its ρλ differs 2.1-fold between directions, so a polycrystal's Hall coefficient can lie far from this mean.", "r²SCAN": 1.28, "PBEsol": 1.35, "LAK": 1.22, "HSE06": 0.94, "r²SCAN with spin–orbit coupling": 1.33}, {"member": "LuNi (Pnma)", "note": "In HSE06 the program warned of a possible lower state, with a gap or unpaired spins, though true metals can get that warning too. None was searched for. For a field along at least one axis, the Hall coefficient's sign depends on the scattering. In r²SCAN its bands' parts of the mean Hall coefficient for equal paths nearly cancel, so unequal scattering could change even its sign. In r²SCAN its ρλ differs 2.4-fold between directions, so a polycrystal's Hall coefficient can lie far from this mean.", "r²SCAN": 1.01, "PBEsol": 1.14, "LAK": 0.946, "HSE06": 0.758, "r²SCAN with spin–orbit coupling": 0.844}], "agreement": {"margin": 0.05, "all methods": {"on_each_member's_sign": {"agree": 3, "disagree": 0}, "on_each_pair's_order": {"agree": 3, "disagree": 0}}, "PBEsol against r²SCAN": {"on_each_member's_sign": {"agree": 3, "disagree": 0}, "on_each_pair's_order": {"agree": 3, "disagree": 0}, "mean_difference": 0.0537, "mean_absolute_difference_as_percent_of_the_mean_size": 9.4, "mean_absolute_difference_in_changes_between_members_as_percent_of_their_mean_size": 11.1}, "LAK against r²SCAN": {"on_each_member's_sign": {"agree": 3, "disagree": 0}, "on_each_pair's_order": {"agree": 3, "disagree": 0}, "mean_difference": -0.0323, "mean_absolute_difference_as_percent_of_the_mean_size": 6.0, "mean_absolute_difference_in_changes_between_members_as_percent_of_their_mean_size": 6.0}, "HSE06 against r²SCAN": {"on_each_member's_sign": {"agree": 3, "disagree": 0}, "on_each_pair's_order": {"agree": 3, "disagree": 0}, "mean_difference": -0.28, "mean_absolute_difference_as_percent_of_the_mean_size": 33.2, "mean_absolute_difference_in_changes_between_members_as_percent_of_their_mean_size": 6.1}, "r²SCAN with spin–orbit coupling against r²SCAN": {"on_each_member's_sign": {"agree": 2, "disagree": 0}, "on_each_pair's_order": {"agree": 1, "disagree": 0}, "mean_difference": -0.058, "mean_absolute_difference_as_percent_of_the_mean_size": 9.4, "mean_absolute_difference_in_changes_between_members_as_percent_of_their_mean_size": 80.0}}}, {"quantity": "the transverse magnetoresistance at 295 K, in 10 T and for a path of 10 nm, in %", "methods_and_checks": ["Plane-wave PAW DFT, on perfect crystals at zero pressure, some of which may really be disordered, or stable only at another pressure or temperature. The main method is r²SCAN. Every method takes the main one's 0 K lattice. The transport is semiclassical, and the scattering isn't calculated: all states are assumed to have equal paths. It's a mean over three axes at right angles, and has no lab check."], "members": [{"member": "NiSi (Pnma)", "r²SCAN": 1.1, "PBEsol": 1.2, "LAK": 1.1, "HSE06": 1.1}, {"member": "YNi (Pnma)", "note": "In HSE06 the program warned of a possible lower state, with a gap or unpaired spins, though true metals can get that warning too. None was searched for.", "r²SCAN": 1.1, "PBEsol": 1.1, "LAK": 1.0, "HSE06": 1.0, "r²SCAN with spin–orbit coupling": 2.4}, {"member": "LuNi (Pnma)", "note": "In HSE06 the program warned of a possible lower state, with a gap or unpaired spins, though true metals can get that warning too. None was searched for.", "r²SCAN": 1.0, "PBEsol": 1.0, "LAK": 1.0, "HSE06": 0.96, "r²SCAN with spin–orbit coupling": 1.9}], "agreement": {"margin": 0.01, "all methods": {"on_each_member's_sign": {"agree": 3, "disagree": 0}, "on_each_pair's_order": {"agree": 1, "disagree": 0, "too_close_to_tell": 2}}, "PBEsol against r²SCAN": {"on_each_member's_sign": {"agree": 3, "disagree": 0}, "on_each_pair's_order": {"agree": 2, "disagree": 0, "too_close_to_tell": 1}, "mean_difference": 0.0333, "mean_absolute_difference_as_percent_of_the_mean_size": 3.1, "mean_absolute_difference_in_changes_between_members_as_percent_of_their_mean_size": 100.0}, "LAK against r²SCAN": {"on_each_member's_sign": {"agree": 3, "disagree": 0}, "on_each_pair's_order": {"agree": 1, "disagree": 0, "too_close_to_tell": 2}, "mean_difference": -0.0333, "mean_absolute_difference_as_percent_of_the_mean_size": 3.1, "mean_absolute_difference_in_changes_between_members_as_percent_of_their_mean_size": 100.0}, "HSE06 against r²SCAN": {"on_each_member's_sign": {"agree": 3, "disagree": 0}, "on_each_pair's_order": {"agree": 2, "disagree": 0, "too_close_to_tell": 1}, "mean_difference": -0.0467, "mean_absolute_difference_as_percent_of_the_mean_size": 4.4, "mean_absolute_difference_in_changes_between_members_as_percent_of_their_mean_size": 100.0}, "r²SCAN with spin–orbit coupling against r²SCAN": {"on_each_member's_sign": {"agree": 2, "disagree": 0}, "on_each_pair's_order": {"agree": 1, "disagree": 0}, "mean_difference": 1.1, "mean_absolute_difference_as_percent_of_the_mean_size": 104.8, "mean_absolute_difference_in_changes_between_members_as_percent_of_their_mean_size": 400.0}}}]}